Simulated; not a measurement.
{"formula": "Sc4CoRu2Ga", "space_group": "R-3m", "property": "plasma frequency and Fermi velocity", "method": {"name": "r²SCAN", "program": "The DFT code and BoltzTraP2 26.3.1", "known_error": "In our tests on 28 metals, its plasma frequencies missed the measured ones by 13% in the median and were mostly too high, most of all in the magnets Fe and FeSn, at 1.7 and 2.6 times the measured."}, "notes": ["BoltzTraP2 interpolated the bands from 4717 irreducible k-points. The sums over the Fermi surface are at 300 K, without spin–orbit coupling, averaged over magnetic domains. The plasma frequency is Drude's, unscreened. All electrons are taken to have one mean free path λ, which isn't calculated. Correlations that make electrons heavier are left out.", "These are the figures of the magnetic order that is given, and can change much with that order.", "The remaining notes are on the crystal's structure and ground state.", "r²SCAN puts the magnetic metals Cr, Fe and Co too low in energy beside many of their compounds, so one that has been made can seem unstable, most of all where that element is among its competing phases.", "A non-collinear magnetic order, of which none was calculated, may be lower.", "r²SCAN can give a metal moments that are too large, or that the real one lacks, and can choose the wrong order."], "caution": "The crystal's structure or ground state is in some doubt; see the notes after the results.", "values": {"plasma_frequency_eV": 2.34, "rms_fermi_velocity_1e5_m_per_s": 2.62, "resistivity_times_mean_free_path_1e-16_ohm_m2": 25.8, "lowest_plasma_frequency_eV": 1.97, "highest_plasma_frequency_eV": 2.5, "resistivity_times_mean_free_path_along_best_axis_1e-16_ohm_m2": 23.0, "resistivity_times_mean_free_path_along_worst_axis_1e-16_ohm_m2": 34.4}, "structure": {"cell": {"a": 4.553, "c": 22.313}, "sites": [["Sc", "6c", 0, 0, 0.1205], ["Sc", "6c", 0, 0, 0.3715], ["Co", "3a", 0, 0, 0], ["Ru", "6c", 0, 0, 0.2486], ["Ga", "3b", 0, 0, 0.5]], "relaxed_in": "r²SCAN", "starting_structure": "a calculated one from the Alexandria database"}, "ground_state": {"method": "r²SCAN", "program": "dft", "energy_above_hull_meV_per_atom": 30, "magnetic_order": "antiferromagnetic"}, "notes_on_the_results": {"notes": ["The plasma frequency is 2.50 eV in the ab plane and 1.97 along c, with a root mean square of 2.34. On their own k-mesh, these sums have 0.51 states per eV and atom at the Fermi level.", "The resistivity times λ is 23.0 × 10⁻¹⁶ Ω m² in the ab plane and 34.4 along c, with a harmonic mean of 25.8.", "The remaining notes are on the crystal's structure and ground state.", "In its magnetic order, a distortion strains the crystal by up to 0.5%, which is averaged out in the structure that is given."]}, "run_times": {"this_property": ["r²SCAN single point with band energies, 22 runs (16 atoms, 432 k-points, spin-polarised): from 50 s (bands at 80 k-points) to 1.9 min (bands at 320 k-points) on 16 vCPUs, summing to 35 min.", "BoltzTraP2, band interpolation and Boltzmann transport, 4 runs (16 atoms, 14 bands): from 4 s (80 irreducible k-points) to 18 s (1,690 irreducible k-points) on 4 vCPUs (AMD EPYC), summing to 33 s.", "BoltzTraP2, band interpolation and Boltzmann transport (16 atoms, 14 bands, 4,717 irreducible k-points): 58 s on 32 vCPUs (AMD EPYC).", "Together these used 9.8 vCPU-hours."]}}